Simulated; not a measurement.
{"formula": "CuP2O6", "space_group": "C2/c", "property": "altermagnetism and spin splitting", "method": {"name": "r²SCAN+U (U = 3 eV on Cu)", "program": "dft", "known_error": "Its classing of a given order agreed with a second analysis for all 137 antiferromagnets in our tests, so it is as sure as the calculated order and structure."}, "notes": ["The remaining notes are on the crystal's structure and ground state.", "A crystal with this formula and space group has been made, but this one began from another, predicted structure, and needn't have the same arrangement of atoms.", "In our tests on ten oxides and oxychlorides of divalent Cu, the gap in r²SCAN with a U missed measured ones by 0.4 eV on average, and was from 1.0 too narrow to 0.4 too wide.", "r²SCAN+U can choose the wrong magnetic order, or give one to a crystal that really has none."], "structure": {"cell": {"a": 10.629, "b": 11.348, "c": 4.659, "beta": 112.87}, "sites": [["Cu", "4e", 0, 0.2084, 0.25], ["P", "8f", 0.213, 0.4224, 0.5229], ["O", "8f", 0.1247, 0.3204, 0.5209], ["O", "8f", 0.1364, 0.0897, 0.3183], ["O", "8f", 0.168, 0.4658, 0.1719]], "relaxed_in": "r²SCAN+U (U = 3 eV on Cu)", "starting_structure": "a calculated one from the Alexandria database"}, "values": {"is_altermagnet": false, "largest_spin_moment_within_a_sphere_μB": 0.77}, "ground_state": {"method": "r²SCAN+U", "program": "dft", "energy_above_hull_meV_per_atom": 35, "magnetic_order": "antiferromagnetic"}, "notes_on_the_results": {"notes": ["In the calculated order, spins are parallel out to 4.66 Å, and opposed in all of the Cu–Cu pairs at 4.99 Å and in all at 5.27 Å. The real crystal's pattern can be another.", "It isn't an altermagnet, since an inversion takes one spin's atoms to the other's, which makes the two spins' bands the same at every k-point. None of the orders that were searched is one.", "The remaining notes are on the crystal's structure and ground state.", "The crystal lies 35 meV per atom above another structure of this formula, a measured one (COD 1007060) in space group C2/c too but with its atoms arranged differently."]}}